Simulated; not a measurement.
{"formula": "SmCuGa3", "space_group": "I4mm", "property": "relaxed structure and formation energy", "method": {"name": "r²SCAN", "program": "our DFT code", "known_error": "On compounds of trivalent lanthanides with 4f in the core in our tests, it missed measured volumes by 1.5% and five formation enthalpies by 0.1 eV per atom on average. Its competing phases and elements may have used one too. Put on one zero, their energies agreed within 0.13 meV per atom in nine of ten, but about one magnetic run in fifty ended in another state."}, "notes": ["A learned potential took the relaxation's first steps, and DFT finished it. No distortion of lower symmetry was looked for, except any that an order of spins or orbitals brings, so the crystal may be unstable against one.", "The hull is built from a list of measured and predicted phases of these elements, in the same method. Most of those were relaxed by a learned potential and then loosely by DFT, which in a few left the potential's cell as it was.", "The states at the Fermi level are averaged over about 0.1 eV.", "A label such as Ga1 counts that element's sites, in the structure's order.", "Sm is calculated as trivalent, with its 4f electrons held in the core, so their moment and levels are left out. Its PAW file is pslibrary's, regenerated with an added f projector that was set by agreement with VASP.", "Holding 4f in the core leaves false steps in formation energy from one lanthanide to the next. The energy above the hull mostly cancels these steps. A frozen 4f shell overstates the lanthanides' contraction. In our r²SCAN tests against measured cells, insulators' volumes were typically 2% too large with Pr or Nd and 1 to 2% too small with Dy to Tm, against 0.5% too large with Y, La or Lu."], "caution": "Some of these results are doubtful; see the notes after them.", "values": {"formation_energy_eV_per_atom": -0.582, "energy_above_hull_meV_per_atom": 0, "band_gap_eV": 0.0, "states_at_fermi_level_per_eV_per_atom": 0.25, "unenhanced_sommerfeld_coefficient_mJ_per_K2_per_mol_of_atoms": 0.58, "density_g_per_cm3": 7.81, "volume_Å3_per_atom": 17.98, "magnetic_order_without_4f_moments": "none", "dimensions_of_bonding": 3, "is_polar": true, "nearest_neighbours_Å": {"Cu–Ga": 2.35, "Sm–Ga": 3.09}, "neighbours": {"Sm": "12 Ga (4 at 3.09, 4 at 3.31 and 4 at 3.36 Å) and 4 Cu at 3.25 Å", "Cu": "5 Ga (1 at 2.35 and 4 at 2.42 Å) and 4 Sm at 3.25 Å", "Ga1": "1 Cu at 2.35 Å, 4 Ga at 2.64 Å and 4 Sm at 3.09 Å", "Ga2": "2 Cu at 2.42 Å, 6 Ga (2 at 2.64 and 4 at 2.93 Å) and 4 Sm (2 at 3.31 and 2 at 3.36 Å) [distorted cuboctahedron]"}, "lowest_mixture_of_other_formulas": [{"formula": "Sm2Ga5", "space_group": "C2/m", "share_of_atoms": 0.467, "formation_energy_eV_per_atom": -0.718, "structure_is_by_analogy": true}, {"formula": "SmCu6Ga6", "space_group": "Immm", "share_of_atoms": 0.433, "formation_energy_eV_per_atom": -0.307, "structure_is_from": "Alexandria"}, {"formula": "SmGa2", "space_group": "P6/mmm", "share_of_atoms": 0.1, "formation_energy_eV_per_atom": -0.811, "structure_is_from": "the Materials Project"}], "energy_above_that_mixture_meV_per_atom": -33}, "measured": ["Measured at an unlisted temperature: a = 4.144 Å and c = 10.557 Å (Subbarao et al., Inorganic Chemistry, 2015; COD 4344615). The relaxed volume is 0.8% smaller. In the measured cell, the relaxed fractional coordinates put every atom within 0.03 Å of its measured place.", "Measured: volume 18.13 Å³/atom (293 K, diffraction)."], "structure": {"cell": {"a": 4.15, "c": 10.444}, "sites": [["Sm", "2a", 0, 0, 0], ["Cu", "2a", 0, 0, 0.3665], ["Ga", "2a", 0, 0, 0.5917], ["Ga", "4b", 0, 0.5, 0.2474]], "relaxed_in": "r²SCAN", "before_relaxation": {"source": "a measured one from the Crystallography Open Database", "space_group": "I4mm", "cell": {"a": 4.144, "c": 10.557}, "sites": [["Sm", "2a", 0, 0, 0], ["Cu", "2a", 0, 0, 0.3722], ["Ga", "2a", 0, 0, 0.5953], ["Ga", "4b", 0, 0.5, 0.2498]]}}, "notes_on_the_results": {"notes": ["The formation energy is relative to rhombohedral Sm, fcc Cu and α-Ga.", "Learned potentials relaxed some other structures of this formula and put them higher, and DFT didn't calculate them, so one may still be lower. The nearest is in space group I-4m2, and is estimated to lie about 35 meV per atom higher.", "The relaxed crystal is itself among the listed phases, and the Materials Project or the COD lists a sample in its space group.", "No lower state came from starting with parallel spins."]}, "run_times": {"relaxation_and_ground_state": ["The learned potential PET-OMat, first guess at the structure, which DFT may not use (5 atoms): 14 s on 4 vCPUs (Intel Xeon).", "Our DFT code, r²SCAN single point, 5 runs (5 atoms): from 7 s (400 k-points, light settings) to 14 s (972 k-points) on 4 vCPUs (AMD EPYC), summing to 53 s.", "Our DFT code, r²SCAN relaxation (5 atoms, 400 k-points, 5 steps): 16 s on 4 vCPUs (AMD EPYC).", "Our DFT code, r²SCAN single point with band energies (5 atoms, 512 k-points, bands at 210 k-points): 17 s on 4 vCPUs (AMD EPYC).", "Together these used 6.7 vCPU-minutes."]}}